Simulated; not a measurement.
{"formula": "Cs4Au7Sn2", "space_group": "R-3m", "property": "relaxed structure and formation energy", "method": {"name": "r²SCAN", "program": "our DFT code", "known_error": "On alloys and other crystals with few anions or none in our tests, it missed measured formation enthalpies by 0.05 eV per atom and volumes by 1.5% on average. Its competing phases and elements may have used one too. Put on one zero, their energies agreed within 0.13 meV per atom in nine of ten, but about one magnetic run in fifty ended in another state."}, "notes": ["A learned potential took the relaxation's first steps, and DFT finished it. No distortion of lower symmetry was looked for, except any that an order of spins or orbitals brings, so the crystal may be unstable against one.", "The values with spin–orbit coupling rest on a further run, with no atom moved. All the others leave it out. In our tests on six compounds, our DFT code and VASP differed by 0.01 eV per atom on average in the coupling's effect on the formation energy.", "The hull is built from a list of measured and predicted phases of these elements, in the same method. Most of those were relaxed by a learned potential and then loosely by DFT, which in a few left the potential's cell as it was.", "In our tests the cohesive energies of 22 transition metals missed by 0.4 eV per atom on average, and a compound carries its elements' errors in proportion.", "The states at the Fermi level are averaged over about 0.1 eV.", "A label such as Cs1 counts that element's sites, in the structure's order.", "The formation energy is relative to bcc Cs, fcc Au and grey Sn.", "Our list of phases has no other structure of this formula, so none was compared.", "r²SCAN puts grey tin, the reference for Sn, about 0.1 eV per atom too far below white tin, the metal (against the real difference in Mehl et al., arXiv:2010.07168). So a metal's formation energy can be about 0.1 eV too high for each Sn atom, as our fit to measured intermetallics also finds, with a wide scatter. That changes its energy above the hull only where elemental Sn is a competing phase."], "structure": {"cell": {"a": 6.931, "c": 29.582}, "sites": [["Cs", "6c", 0, 0, 0.1865], ["Cs", "6c", 0, 0, 0.3149], ["Au", "3a", 0, 0, 0], ["Au", "18h", 0.1355, 0.8645, 0.0763], ["Sn", "6c", 0, 0, 0.4496]], "relaxed_in": "r²SCAN", "before_relaxation": {"source": "a measured one from the Crystallography Open Database", "space_group": "R-3m", "cell": {"a": 6.844, "c": 29.233}, "sites": [["Cs", "6c", 0, 0, 0.1868], ["Cs", "6c", 0, 0, 0.3148], ["Au", "3a", 0, 0, 0], ["Au", "18h", 0.136, 0.864, 0.0766], ["Sn", "6c", 0, 0, 0.4501]]}}, "values": {"formation_energy_eV_per_atom": -0.421, "energy_above_hull_meV_per_atom": 0, "cohesive_energy_eV_per_atom": 2.98, "band_gap_eV": 0.0, "states_at_fermi_level_per_eV_per_atom": 0.24, "unenhanced_sommerfeld_coefficient_mJ_per_K2_per_mol_of_atoms": 0.56, "density_g_per_cm3": 8.69, "volume_Å3_per_atom": 31.56, "magnetic_order": "none", "formation_energy_with_spin_orbit_eV_per_atom": -0.41, "band_gap_with_spin_orbit_eV": 0.0, "states_at_fermi_level_with_spin_orbit_per_eV_per_atom": 0.23, "dimensions_of_bonding": 3, "is_polar": false, "nearest_neighbours_Å": {"Au–Sn": 2.65, "Au–Au": 2.78, "Cs–Au": 3.64}, "neighbours": {"Cs1": "9 Au (3 at 3.64 and 6 at 4.06 Å), 4 Cs (1 at 3.80 and 3 at 4.17 Å) and 3 Sn at 4.10 Å [3 more Sn at 4.51 Å]", "Cs2": "12 Au (3 at 3.67, 6 at 3.88 and 3 at 4.04 Å), 4 Cs (1 at 3.80 and 3 at 4.15 Å) and 1 Sn at 3.98 Å", "Au1": "6 Au at 2.78 Å and 6 Cs at 4.04 Å [icosahedron]", "Au2": "1 Sn at 2.65 Å, 3 Au (1 at 2.78 and 2 at 2.82 Å) and 6 Cs at 3.64 to 4.06 Å", "Sn": "3 Au at 2.65 Å, 1 Sn at 2.98 Å and 4 Cs (1 at 3.98 and 3 at 4.10 Å) [3 more Cs at 4.51 Å]"}, "lowest_mixture_of_other_formulas": [{"formula": "Cs4Au8Sn", "space_group": "C2/m", "share_of_atoms": 0.792, "formation_energy_eV_per_atom": -0.373, "structure_is_by_analogy": true}, {"formula": "Cs3AuSn4", "space_group": "Pmmn", "share_of_atoms": 0.141, "formation_energy_eV_per_atom": -0.426, "structure_is_from": "the Materials Project"}, {"formula": "CsAu3Sn2", "space_group": "Pmmn", "share_of_atoms": 0.067, "formation_energy_eV_per_atom": -0.311, "structure_is_by_analogy": true}], "energy_above_that_mixture_meV_per_atom": -45}, "measured": ["Measured at an unlisted temperature: a = 6.844 Å and c = 29.233 Å (Zachwieja and Wlodarski, Zeitschrift für anorganische und allgemeine Chemie, 1998; COD 6000426). The relaxed volume is 3.8% larger. In the measured cell, the relaxed fractional coordinates put every atom within 0.02 Å of its measured place.", "Measured: volume 30.41 Å³/atom (diffraction)."], "notes_on_the_results": {"notes": ["The relaxed crystal is itself among the listed phases, one from the Materials Project, and the Materials Project or the COD lists a sample in its space group.", "No lower state came from starting with parallel spins."]}, "run_times": {"relaxation_and_ground_state": ["Our DFT code, r²SCAN single point, 5 runs (13 atoms): from 12 s (108 k-points, light settings) to 23 s (108 k-points, spin-polarised, light settings) on 4 vCPUs (AMD EPYC), summing to 89 s.", "Our DFT code, r²SCAN relaxation (13 atoms, 108 k-points, 5 steps): 11 s on 16 vCPUs (AMD EPYC).", "Our DFT code, r²SCAN single point with band energies (13 atoms, 108 k-points, bands at 90 k-points): 17 s on 16 vCPUs (AMD EPYC).", "Our DFT code, r²SCAN single point with density of states (13 atoms, 49 k-points, 392-point k-mesh for the density of states): 9 s on 16 vCPUs (AMD EPYC).", "Our DFT code, r²SCAN+SOC single point with density of states (13 atoms, 49 k-points, 392-point k-mesh for the density of states): 35 s on 16 vCPUs (AMD EPYC).", "Together these used 25 vCPU-minutes."]}}